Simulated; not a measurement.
{"formula": "Sc2CF2", "space_group": "P-3m1", "property": "doping limits", "method": {"name": "r²SCAN+rVV10 supercells of the charged native defects, at one k-point, corrected for their size, and set against HSE06's band edges", "program": "VASP 6.6.1, with our DFT code for the band edges and the permittivity, and pydefect 0.10.1 for the correction", "known_error": "Where two crystals' limits differed by 0.75 eV or more, the one with the lower value had reached the higher measured carrier density in 26 of 26 p-type pairs, mostly against three oxides, and 36 of 47 n-type ones, and in wide gaps the limits can be too hopeful by 0.7 eV or more."}, "notes": ["The limits are from vacancies of Sc, C and F; interstitial Sc, C and F; the antisites F on C, F on Sc, C on Sc, Sc on F, Sc on C and C on F. Net charges are in brackets, with any spin. With its electrons paired, each is taken at its usual charges, or, if it has none, at growing charges of both signs, up to one that is too great for it, and beyond 4 only as far as its ions' full charges lead. Unpaired electrons are tried where one of those states has a level for them. A listed state needn't be the defect's stable one anywhere in the gap, and at a high charge may include carriers that the host traps beside it. The supercell has 90 atoms, and its images lie 9.9 Å apart. There, at one mean-value k-point, away from Γ, VASP relaxed 107 defect structures with PBEsol, and then, with r²SCAN+rVV10, each defect's best at each charge that it held. A relaxation stops, often at its first step in the second functional, once it is predicted to gain under 4 meV more in the first or 8 meV in the second, and that gain is counted. One that runs out of steps may have up to 50 meV left. The size correction (after Kumagai and Oba) uses a static permittivity of 10 to 31 by axis.", "A limit is the Fermi level at which the first of these native defects costs nothing, and says nothing of whether a dopant dissolves or is shallow. The growth may be as rich in F as the element is at 0 K, and isn't limited by the hot gas.", "The remaining notes are on the crystal's structure and ground state.", "The gap in r²SCAN+rVV10 is typically 20 to 30% too narrow, by our tests."], "structure": {"cell": {"a": 3.302, "c": 6.435}, "sites": [["Sc", "2d", "1/3", "2/3", 0.1954], ["C", "1a", 0, 0, 0], ["F", "2d", "1/3", "2/3", 0.6367]], "relaxed_in": "r²SCAN+rVV10", "starting_structure": "a calculated one from the Open Quantum Materials Database"}, "values": {"host_band_gap_eV": 1.85, "p_type_limit_above_valence_band_eV": 0.52, "n_type_limit_below_conduction_band_eV": -1.19, "growth_for_these_limits": "the best for each doping"}, "ground_state": {"method": "r²SCAN+rVV10", "program": "our DFT code", "energy_above_hull_meV_per_atom": 0, "magnetic_order": "none"}, "notes_on_the_results": {"notes": ["Aligned by the mean electrostatic potential, HSE06's valence-band top lies 0.21 eV below r²SCAN+rVV10's, and its conduction-band bottom 0.39 eV above r²SCAN+rVV10's, whose gap is 1.25 eV with the supercell's settings. The chemical potentials are bounded by the crystal's competing phases, calculated in our DFT code with r²SCAN+rVV10 at 0 K. Any lower form of its own formula is ignored.", "p-type limit: 0.52 eV, counted from the valence-band top into the gap. With the Fermi level there, the F vacancy (+) and F on C (3+) cost nothing. This is in the growth that favours p-type doping most, with chemical potentials, counted from the elements at 0 K, of −1.39 eV for Sc, 0.00 eV for C and −5.44 eV for F, in equilibrium with elemental C.", "In that growth, with the Fermi level at the valence-band top, the formation energies, in the order in which the donors would pin it, are −0.52 eV for the F vacancy (+), −1.57 eV for F on C (3+), −1.50 eV for Sc on C (7+), −0.37 eV for the C vacancy (2+), −0.49 eV for the C vacancy (3+, spin 1/2), −0.95 eV for Sc on C (6+, spin 1/2), −0.25 eV for interstitial C (4+), −0.09 eV for F on C (2+, spin 1/2), −0.10 eV for Sc on F (4+), 0.13 eV for interstitial Sc (3+), 0.24 eV for Sc on C (5+, spin 1), 0.15 eV for interstitial C (3+, spin 1/2), 0.79 eV for Sc on F (3+, spin 1/2), 1.09 eV for Sc on C (4+, spin 1/2), 1.20 eV for interstitial C (2+), 1.26 eV for interstitial Sc (2+, spin 1/2), 2.12 eV for Sc on F (2+), 1.40 eV for the C vacancy (+, spin 1/2), 4.81 eV for Sc on C (3+), 2.48 eV for interstitial C (+, spin 1/2), 3.08 eV for C on Sc (+), 6.42 eV for Sc on C (2+, spin 1/2) and 8.34 eV for Sc on C (+). Around the F vacancy (+), its 3 nearest Sc (at first 2.19 Å away) move about 0.05 Å outwards, and its 3 nearest F (at first 2.59 Å away) move about 0.25 Å inwards.", "n-type limit: −1.19 eV, counted from the conduction-band bottom into the gap, and so inside the band. Only with the Fermi level there would C on F (3−) cost nothing. This is in the growth that favours n-type doping most, with chemical potentials, counted from the elements at 0 K, of 0.00 eV for Sc, −2.24 eV for C and −5.71 eV for F, in equilibrium with elemental Sc and solid ScF₃ from the Materials Project.", "In that growth, with the Fermi level at the conduction-band bottom, the formation energies, in the order in which the acceptors would pin it, are 3.58 eV for C on F (3−), 5.71 eV for F on Sc (4−), 4.43 eV for the Sc vacancy (3−), 1.68 eV for interstitial F (−), 7.59 eV for interstitial C (4−), 3.90 eV for interstitial C (2−), 6.59 eV for F on Sc (3−, spin 1/2), 4.49 eV for C on F (2−, spin 1/2), 5.09 eV for the Sc vacancy (2−, spin 1/2), 7.75 eV for interstitial C (3−, spin 1/2), 7.80 eV for F on Sc (2−), 4.28 eV for interstitial C (−, spin 1/2), 6.10 eV for the Sc vacancy (−, spin 1), 8.18 eV for C on Sc (−) and 9.18 eV for F on Sc (−, spin 1/2). Where a defect costs more at a greater charge, by these energies it never takes that charge with the Fermi level in the gap. C on F (3−) has 4 Sc at 2.11 to 2.20 Å and 3 F at 2.71 Å, where F had 3 Sc at 2.19 Å and 3 F at 2.59 Å.", "The C vacancy (4+), interstitial F (+), F on Sc (2+), F on Sc (+), C on Sc (3+) and C on Sc (2+) are left out, since each doesn't hold that charge here, and takes electrons from the valence band or from distant atoms. The F vacancy (−), the C vacancy (4−), the C vacancy (2−), the C vacancy (3−), the C vacancy (−), C on Sc (3−), C on Sc (2−), Sc on F (2−), Sc on F (−) and Sc on C (−) are left out, since each doesn't hold that charge here, and gives electrons to the conduction band or to distant atoms. Whether a defect holds a charge was tested only in PBEsol or r²SCAN, so a state that is left out might be held with the Fermi level between r²SCAN's band edge and HSE06's. The n-type limit lies beyond r²SCAN's own band edge, so such a state could pin the Fermi level sooner. A hole or an electron in a wide orbital that is made of a band's own states is taken to move with that band's edge from r²SCAN to HSE06. The formation energies above include that change, which is 0.39 eV for the C vacancy (+, spin 1/2), 0.39 eV for F on C (2+, spin 1/2), 0.78 eV for Sc on C (+), 0.39 eV for Sc on C (2+, spin 1/2), 0.21 eV for F on Sc (−, spin 1/2) and 0.78 eV for C on Sc (−). Far inside a band, a charge state that wasn't calculated can form first. So may one that the defect doesn't hold at the band's edge. Such a limit can therefore be too hopeful, by up to about 1 eV."]}, "run_times": {"this_property": ["Our DFT code, r²SCAN single point, 2 runs (5 atoms): 3 s (726 k-points) and 4 s (196 k-points) on 4 vCPUs (AMD EPYC).", "Our DFT code, r²SCAN single point with band energies, 2 runs (5 atoms, 196 k-points): 3 s (bands at 132 k-points) and 4 s (bands at 22 k-points) on 4 vCPUs (AMD EPYC).", "Our DFT code, HSE06 single point with band energies (5 atoms, 288 k-points, bands at 1 k-point): 20 s on 16 vCPUs (Intel Xeon).", "Our DFT code, r²SCAN single point with band energies (5 atoms, 375 k-points, bands at 4 k-points): 6 s on 4 vCPUs (Intel Xeon).", "Our DFT code, r²SCAN DFPT Γ-point phonons, permittivity and Born charges with their ground state (5 atoms, 288 k-points, further k-points of its own for the field's response): 47 s on 4 vCPUs (Intel Xeon).", "pydefect, finite-size charge corrections, 149 runs: 2 to 4 s each on 4 vCPUs, summing to 6.4 min.", "Its runs, timed or not, include those on the perfect crystal, and any on an element, but not those behind its hull of competing phases."]}}